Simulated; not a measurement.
{"formula": "Pb2VO2(SeO3)2Cl", "space_group": "P2_1", "property": "relaxed structure and ground state", "method": {"name": "AM05", "program": "VASP 6.6.1", "in_general": "The crystal is relaxed with density functional theory in VASP, a plane-wave PAW code, using AM05, a GGA functional, with spin. DFT starts from a learned potential's guess (PET-MAD or PET-OMat) where that lies near the starting structure, and from the starting structure too where the guess goes far. A few collinear magnetic orders are tried wherever a moment survives, and the relaxation keeps the starting symmetry unless such an order lowers it. All this is at 0 K, for perfectly ordered crystals, without zero-point energy, spin–orbit coupling, a Hubbard U or long-range dispersion forces. VASP gives the energies, forces and stresses, and our own optimiser moves the atoms and the cell, with the stress corrected for the finite cutoff.", "caveats": ["Spin–orbit coupling, which is left out, may narrow this gap. In our tests on 186 insulators with lead, pooled over methods from PBE and r²SCAN to hybrids and G₀W₀, it took 0.3 eV off the gap in the median, and up to 1.4."]}, "values": {"volume_Å3_per_atom": 16.16, "density_g_per_cm3": 5.78, "band_gap_eV": 1.52, "least_direct_gap_eV": 1.61, "magnetic_order": "none"}, "structure": {"cell": {"a": 8.488, "b": 5.304, "c": 10.87, "beta": 112.44}, "sites": [["Pb", "2a", 0.1754, 0, 0.1922], ["Pb", "2a", 0.3036, 0.4587, 0.4991], ["V", "2a", 0.3531, 0.4778, 0.9415], ["Se", "2a", 0.1313, 0.9625, 0.8072], ["Se", "2a", 0.4885, 0.4488, 0.2716], ["Cl", "2a", 0.1372, 0.9429, 0.4481], ["O", "2a", 0.0819, 0.4099, 0.2566], ["O", "2a", 0.1354, 0.2394, 0.89], ["O", "2a", 0.1881, 0.7388, 0.938], ["O", "2a", 0.3257, 0.3785, 0.125], ["O", "2a", 0.3351, 0.525, 0.7892], ["O", "2a", 0.4177, 0.7043, 0.3336], ["O", "2a", 0.4385, 0.2225, 0.3676], ["O", "2a", 0.4727, 0.1576, 0.9656]], "relaxed_in": "AM05", "starting_structure": "a measured one from the Crystallography Open Database", "before_relaxation": {"space_group": "P2_1", "cell": {"a": 8.333, "b": 5.317, "c": 10.71, "beta": 111.7}, "sites": [["Pb", "2a", 0.1767, 0, 0.1829], ["Pb", "2a", 0.2927, 0.458, 0.5025], ["V", "2a", 0.3467, 0.4774, 0.9432], ["Se", "2a", 0.125, 0.9668, 0.808], ["Se", "2a", 0.4919, 0.4532, 0.2748], ["Cl", "2a", 0.1195, 0.9442, 0.4466], ["O", "2a", 0.0885, 0.4186, 0.2591], ["O", "2a", 0.1312, 0.2324, 0.8981], ["O", "2a", 0.174, 0.7419, 0.9349], ["O", "2a", 0.3269, 0.3834, 0.1282], ["O", "2a", 0.3293, 0.5123, 0.7878], ["O", "2a", 0.424, 0.7131, 0.3324], ["O", "2a", 0.4433, 0.233, 0.3738], ["O", "2a", 0.4784, 0.1561, 0.9692]]}}, "measured": ["Measured at an unlisted temperature: a = 8.333 Å, b = 5.317 Å, c = 10.710 Å and β = 111.70° (Cao et al., Inorganic Chemistry, 2014; COD 4340646). The relaxed volume is 2.6% larger. In the measured cell, the relaxed fractional coordinates put every atom within 0.15 Å of its measured place. One Pb atom's nearest Cl in the measured crystal lies at 3.05 Å, and in the relaxed one those two lie 2.94 Å apart. Either the calculation or the measurement may be at fault, since published coordinates are often much less sure than the cell."], "notes_on_the_results": {"notes": ["Relaxed Pb₂VO₂(SeO₃)₂Cl: space group P2_1, 28 atoms in the primitive cell, 16.16 Å³ per atom, 5.78 g/cm³", "Neighbours: Pb1 has 5 O at 2.50 to 2.81 Å and 1 Cl at 2.94 Å [2 more O at 3.13 Å]. Pb2 has 5 O at 2.49 to 2.73 Å and 2 Cl at 2.88 and 3.03 Å [1 more O at 3.08 Å]. V has 6 O (2 at 1.62 to 1.73 and 4 at 1.94 to 2.16 Å, the nearest two 104° apart) [VO₆ octahedron, uneven bonds, angles 73 to 104°]. Se1 and Se2 have 3 O at 1.70 to 1.77 Å [SeO₃ trigonal pyramid]. Cl has 3 Pb (1 at 2.88, 1 at 2.94 and 1 at 3.03 Å). O1 has 1 Se at 1.70 Å and 2 Pb at 2.50 and 2.60 Å. O2 and O4 have 1 Se at 1.71 to 1.72 Å, 1 V at 2.13 to 2.16 Å (Se–O–V 118 to 119°) and 1 Pb at 2.63 to 2.81 Å. O3 has 1 Se at 1.77 Å and 1 V at 1.96 Å (Se–O–V 118°). O5 has 1 V at 1.62 Å. O6 and O7 have 1 Se at 1.72 to 1.75 Å and 3 Pb at 2.49 to 2.73 Å. O8 has 2 V at 1.73 and 1.94 Å (148° apart). The shortest V–V distance is 3.53 Å and Pb–Pb 3.93 Å.", "DFT ends in this structure both from the starting structure and from a learned potential's guess.", "Elemental Cl couldn't be calculated in AM05, so there is no formation energy.", "Elemental O couldn't be calculated in AM05, so there is no formation energy.", "Magnetism: no moments survive from a start with parallel spins.", "Band gap (AM05): 1.52 eV, indirect, from a point near k = (0, 0.4, 0) to Γ. The least direct gap is 1.61 eV, at the zone-boundary point k = (0, 0, 0.5). Spin–orbit coupling, which is left out, may narrow this gap. In our tests on 186 insulators with lead, pooled over methods from PBE and r²SCAN to hybrids and G₀W₀, it took 0.3 eV off the gap in the median, and up to 1.4. Here k is in the reciprocal axes of the conventional cell."]}, "run_times": {"this_calculation": ["The learned potential PET-OMat, first guess at the structure, which DFT may not use (28 atoms): 10 s on 4 vCPUs (Intel Xeon).", "VASP, AM05 single point, 2 runs (28 atoms, 12 k-points, spin-polarised, light settings): 88 to 94 s each on 32 vCPUs (Intel Xeon).", "The learned potential PET-OMat, finite-difference Hessian to precondition DFT's relaxation, 3 runs (28 atoms): 14 to 16 s each on 4 vCPUs (AMD EPYC), summing to 45 s.", "VASP, AM05 relaxation, 3 runs (28 atoms): from 5.5 min (50 k-points, 3 steps) to 14 min (9 k-points, 7 steps) on 32 vCPUs, summing to 26 min.", "VASP, AM05 single point with band energies (28 atoms, 24 k-points, bands at 84 k-points): 7.0 min on 32 vCPUs (Intel Xeon).", "Together these used 19 vCPU-hours."]}}